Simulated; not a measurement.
{"formula": "Rb6Au3O", "space_group": "R-3", "property": "orbital make-up of the electronic states", "method": {"name": "r²SCAN, with Löwdin's projections of the states", "program": "our DFT code", "known_error": "In our tests on 61 crystals, our DFT code and VASP agreed within 0.05 eV on a centre and 1 point on a share nine times in ten, but another choice of orbitals often changes a share by 10 to 60% of itself, and typically moves a centre by 0.1 eV, or by 0.3 for an early metal's d and 0.7 for a metal's p."}, "notes": ["Our DFT code projects the states on free atoms' orbitals, made orthogonal by Löwdin's method, and our own script averages over energy, so counts and shares are approximate.", "A shell's centre is the mean energy of the middle 80% of its filled states, over all its element's atoms, and its marks are the means around their 10% and 90% points. Its count includes its share of the bonds, so a formally empty shell has one too.", "What a shell has below the lowest energy that is counted, as in the 2s bands of N, O and F, is left out, so its count can be short.", "Energies are from the Fermi level, and states are counted down to −12 eV, or −17 for Rb 4p. A shell may have gaps between its marks, so its centre is a mean and needn't be a level. Weight in a distant band can pull a mark far out, and the centre too.", "Densities of states are of both spins, and are converged to about 5%, except beside narrow peaks and in dips. Those at the Fermi level are averaged over about 0.1 eV, so beside a steep edge they take in its tail.", "The empty d shell of Rb isn't projected on, though those of Ca, Sr and Ba are. So the other atoms' figures take in part of that weight, and can read up to about a fifth higher than they would beside one of those three.", "These states are calculated without spin–orbit coupling, which would split Au 5d and Rb 4p."], "caution": "Some of these results are doubtful; see the notes after them.", "values": {"filled_shells": {"Rb 4p": {"electrons_per_atom": 6.0, "centre_eV": -12.88, "lower_mark_eV": -13.2, "upper_mark_eV": -12.6}, "Au 5d": {"electrons_per_atom": 9.9, "centre_eV": -4.17, "lower_mark_eV": -4.2, "upper_mark_eV": -4.1}, "O 2p": {"electrons_per_atom": 5.3, "centre_eV": -1.76, "lower_mark_eV": -1.9, "upper_mark_eV": -1.6}}, "states_at_the_fermi_level_per_eV_per_atom": 0.37, "mean_states_per_eV_per_atom_in_ranges_from_the_fermi_level": {"−1.5 to 0 eV": 0.066, "−0.3 to 0 eV": 0.32, "0 to 0.3 eV": 0.57, "0 to 1.5 eV": 0.58}, "shares_at_the_fermi_level_percent": {"O 2p": 3, "the rest": 97}, "states_at_the_fermi_level_per_eV_per_atom_of_its_element": {"Au 5d": 0.005, "O 2p": 0.11}}, "structure": {"cell": {"a": 14.156, "c": 14.533}, "sites": [["Rb", "18f", 0.0263, 0.1805, 0.4051], ["Rb", "18f", 0.0483, 0.1823, 0.8949], ["Au", "18f", 0.044, 0.2817, 0.6693], ["O", "3a", 0, 0, 0], ["O", "3b", 0, 0, 0.5]], "relaxed_in": "r²SCAN", "starting_structure": "a calculated one from the Alexandria database"}, "ground_state": {"method": "r²SCAN", "program": "our DFT code", "energy_above_hull_meV_per_atom": 50, "magnetic_order": "none"}, "notes_on_the_results": {"notes": ["Within 1.5 eV of the Fermi level the density of states, per eV and atom and averaged over about 0.1 eV, is highest (0.82) at +0.40 eV. Unaveraged, it is under 0.002, as in a gap or a very light band, from about −1.57 to −0.37 eV.", "The rest of the states lies in shells that aren't named, such as most elements' outer s, or in no orbital, as between the atoms. At the Fermi level it is so large that the named shells are a poor description. Most metals' empty p shells aren't projected on, so their neighbours' counts and shares take in part of that weight."]}, "run_times": {"this_property": ["Our DFT code, r²SCAN single point with density of states (20 atoms, 4×4×4 k-mesh, 7×7×7 k-mesh for the density of states): 68 s on 16 vCPUs (Intel Xeon)."]}}